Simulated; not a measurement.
{"formula": "Ba2SbBr", "space_group": "C2/c", "property": "Bader charges", "method": {"name": "r²SCAN+rVV10, with Bader's analysis of the density", "program": "our DFT code", "known_error": "In our tests on over 100 crystals, our DFT code's and VASP's mean charges of an element differed by 0.01 e in the median, and by about 0.3 e at most, in perchlorates, where our DFT code's match a calculation with all the electrons."}, "notes": ["A Bader charge is not an oxidation state: in a salt it's usually smaller, and in an alloy it also counts how the atoms share the space.", "Our own script averages the atoms' charges, and gives any maximum of the density on a bond between two like atoms of a non-metal or metalloid to those atoms.", "The values leave out spin–orbit coupling.", "The remaining notes are on the crystal's structure and ground state.", "Without spin–orbit coupling, a narrow gap in r²SCAN+rVV10 of a compound of Sb, Te, Hg or Tl can be too wide as well as too narrow."], "structure": {"cell": {"a": 9.737, "b": 19.666, "c": 8.416, "beta": 124.21}, "sites": [["Ba", "8f", 0.2434, 0.062, 0.2368], ["Ba", "8f", 0.2441, 0.1872, 0.7618], ["Sb", "4e", 0, 0.6846, 0.25], ["Sb", "4e", 0, 0.9399, 0.25], ["Br", "4e", 0, 0.1896, 0.25], ["Br", "4e", 0, 0.4357, 0.25]], "relaxed_in": "r²SCAN+rVV10", "starting_structure": "a calculated one from the Alexandria database"}, "values": {"mean_charges_e": {"Ba": 1.36, "Sb": -1.85, "Br": -0.87}, "mean_basin_volumes_Å3": {"Ba": 31.2, "Sb": 59.3, "Br": 44.9}}, "ground_state": {"method": "r²SCAN+rVV10", "program": "our DFT code", "energy_above_hull_meV_per_atom": 24, "magnetic_order": "none"}, "run_times": {"this_property": ["Our DFT code, r²SCAN+rVV10 single point with Bader charges (16 atoms, 63 k-points): 26 s on 16 vCPUs (Intel Xeon)."]}}